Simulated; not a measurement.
{"fragment": "RhCl(CO)", "formula": "RhCOCl", "covered_by": "Si*, 24 in the cell, or 15.2 a nm²", "face": "MnP-type RhSi(011)", "about": "Part of a network of reactions for the thermal atomic layer deposition of RhSi on itself. The slab was cut from the crystal at rev-vdW-DF2's lattice (a = 5.570, b = 3.107, c = 6.393 Å), and is 7.0 Å thick, with its lowest 50% of atoms held and Si outermost. In rev-vdW-DF2 it had the lowest surface energy of 38 endings of 9 low-index faces that aren't polar, each in its smallest cell, at chemical potentials midway between those of the film's equilibria with its two neighbouring solids. In rev-vdW-DF2's tests of this slab with Cl, CO and an adatom, a finer k-mesh than the energies' moved an energy of adsorption by up to 0.02 eV (1.2%), and more held layers by 0.05 eV (3.8%), where the percentages are of those energies' mean size. The film is taken to be this form of the crystal, though it may grow in another, or be amorphous.", "method": "Plane-wave PAW DFT in our DFT code. rev-vdW-DF2 made the structures and vibrations, from starts that learned potentials proposed, and r²SCAN+rVV10, optB88-vdW and RPBE are single points on those structures. optB88-vdW is close kin to rev-vdW-DF2, so their agreement shows little. RPBE has no dispersion, so it binds large fragments too weakly, to the slab and to each other. A star marks what is adsorbed. Energies are electronic, with no zero-point energy unless they say so. PET-MAD ran with D3 dispersion. The slab is Rh48Si48, with its lowest 48 atoms held, in a cell of 1.58 nm² by 25 Å, with a dipole correction. Its k-mesh is 2×2 shifted for structures and 2×2 shifted for energies, which are extrapolated from a Gaussian smearing of 0.2 eV. Each energy had a search for lower electronic states. rev-vdW-DF2's also tested for a magnet, and the other methods have spin only where it found one. In a bond or a structure the slab's atoms are marked (s) and the layer's (l), and z is from the slab's highest atom under the layer alone. Atoms count as bonded within 1.22 times the sum of their covalent radii plus 0.1 Å, and hollows of different stacking aren't told apart. Wavenumbers are with the slab held still, so by the reduced mass the stretch of a bond to one of its atoms is too low, by up to about half where that atom is much the lighter. The layer is held still too, so the stretch of a heavy atom's bond to one of its light atoms can be several times too low. The layer serves as the surface. Its atoms stay near their places in the lowest arrangement found in which all touch the slab, and none of the slab's moves by over about 1.8 Å. Each energy is taken against that layer alone. Whatever the equation names is added to the whole layer. Whether such a layer would form, or last at a process's temperature, isn't tested here.", "the_layer_alone_in_rev-vdW-DF2": {"copies_by_their_bonds": {"Si to 2 Rh and 1 Si": 8, "Si to 1 Si": 7, "Si to 1 Rh and 1 Si": 5, "Si to 1 Rh and 2 Si": 4}, "contacts_of_bonding_length_between_copies": {"Si–Si": 34}}, "known_errors": ["Against 9 binding energies of H, O and small molecules on Ru, Rh and Ir, derived from measurements, the mean absolute error was 0.33 eV (29% of the mean size) in rev-vdW-DF2, 0.49 (43%) in r²SCAN+rVV10, 0.33 (29%) in optB88-vdW and 0.29 (25%) in RPBE. In rev-vdW-DF2, all of them were too strong. RPBE's error is mostly that of NH₃ and two alkanes, which it binds too weakly or not at all. In rev-vdW-DF2, 7 differences between them of over 0.2 eV (0.61 on average) were 25% off, and 100% had the right sign. So rev-vdW-DF2 missed our pass mark (0.2 eV and 25%, with differences under 50% off and 85% right in sign). Trends between faces are barely tested. No measured case had a halogen, a precursor or a large ligand, or was on Mo or a compound.", "In all 26 whole reactions that were checked against tabulated enthalpies (of metal halides, carbonyls and RuO₄), all four methods put the way from the gaseous precursor to the film too far uphill, by a mean 1.6 to 1.9 eV a molecule (47% to 57% of the mean size). Their spread doesn't show this error, and how it's shared among the steps is unknown.", "That check is of clean faces. Among spectators only two values were checked, water's binding among O on Ru and CO's barrier to burning among O on Rh (with 0.44 of a layer, against the measured 0.5), and the mean absolute error was 0.18 eV (20% of the mean size) in rev-vdW-DF2, 0.33 (37%) in r²SCAN+rVV10, 0.18 (21%) in optB88-vdW and 0.27 (30%) in RPBE. These are too few for a pass.", "A lower arrangement may exist. A fragment that is no step's reactant has seldom had such a start.", "Of 161 random states and tops on covered faces, a search twice as long from another seed found one lower by over 0.1 eV for 29 (18%), by 1.12 eV at most, and only a higher one for 25. It found one for 1 of the 2 that had none.", "In 14 random cases with no spin in the narrower cells, VASP's r²SCAN+rVV10 gave the saddles' heights over their two ends within 0.008 eV of this program's on average (1.0% of their mean size), and 0.04 eV at worst."], "search": "The learned potential PET-MAD relaxed 112 starts, and then 64 changes to the lowest. Another learned potential relaxed the lowest again, with more starts. DFT relaxed 4 of the proposed structures.", "reaction": "Rh(solid) + CH4(g) + H2O(g) + HCl(g) → RhCl(CO)* + 3.5 H2(g)", "its_energy_eV": {"covered": {"rev-vdW-DF2": -0.14, "r²SCAN+rVV10": -0.08, "optB88-vdW": -0.32, "RPBE": 0.27, "range": "0.59 eV, 291% of their mean size (0.24 eV without RPBE)", "signs": "differ, but only by RPBE's"}}, "in_rev-vdW-DF2": {"bonded": "Rh to 3 Si; Cl to 1 Si", "bonds_to_the_slab_Å": {"Rh1–Si(l)": [2.3, 2.31, 2.63], "Cl4–Si(l)": [2.2]}, "own_bonds_Å": {"Rh1–C2": 1.87, "C2–O3": 1.16, "Rh1–Cl4": 2.58}, "bader_charge_e": -1.2, "bader_charges_e": {"Rh1": -0.37, "C2": 0.95, "O3": -1.11, "Cl4": -0.67}, "work_function_eV": {"the_layer_alone": 4.76, "with_it": 4.95}, "structure_Å": "Rh1 0.00 0.00 3.01; C2 -0.69 0.90 4.50; O3 -1.09 1.56 5.36; Cl4 0.91 -2.14 4.14; Si(l) -1.86 0.58 1.78; Si(l) 1.22 1.62 1.92; Si(l) 1.60 -0.56 0.99; Si(l) 1.86 -2.56 2.20"}, "notes": ["So that value says nothing of the layer's effect, and isn't given."], "doubts": ["Some of these results are doubtful; see the notes after them."], "notes_on_the_results": {"doubts": ["In rev-vdW-DF2 1 of 4 starts of RhCl(CO)* didn't stay as they were. The lowest of those became Rh(CO)* + Cl*, 0.85 eV below the given state, which may be short-lived."]}, "run_times": ["a search for a fragment's layers with the learned potential PET-MAD (132 atoms): 6,828 s on 16 vCPUs (AMD EPYC).", "anneals by molecular dynamics, and relaxations with a learned potential, and not DFT (120 atoms): 67 s on one shared H100.", "relaxations with a learned potential, and not DFT, 2 runs (120 to 124 atoms): 1 to 24 s each on one shared H100.", "rev-vdW-DF2 relaxation of a slab in our DFT code, 9 runs (120 to 124 atoms): 104 to 864 s each on 16 vCPUs (AMD EPYC, Intel Xeon).", "rev-vdW-DF2 single point on a slab in our DFT code, with a search for lower electronic states, 4 runs (120 to 124 atoms): 62 to 605 s each on 16 vCPUs (AMD EPYC, Intel Xeon).", "a search for a fragment's poses with the learned potential PET-MAD (124 atoms): 758 s on 16 vCPUs (AMD EPYC).", "r²SCAN+rVV10 single point on a slab in our DFT code, with a search for lower electronic states, 2 runs (120 to 124 atoms): 136 to 227 s each on 16 vCPUs (AMD EPYC).", "optB88-vdW single point on a slab in our DFT code, with a search for lower electronic states, 2 runs (120 to 124 atoms): 39 to 76 s each on 16 vCPUs (AMD EPYC).", "RPBE single point on a slab in our DFT code, with a search for lower electronic states, 2 runs (120 to 124 atoms): 42 to 121 s each on 16 vCPUs (Intel Xeon).", "rev-vdW-DF2 force constants of an adsorbate by finite differences in our DFT code (124 atoms): 424 s on 16 vCPUs (AMD EPYC)."]}